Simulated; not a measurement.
{"reaction": "ZrCl3(NEtMe) → ZrCl2(NEtMe) + Cl", "what": "Loss of Cl from trichloro(ethylmethylamido)zirconium as a radical, in the gas", "ligands": {"NEtMe": "ethylmethylamido"}, "about": "Each species is calculated as one uncharged molecule in vacuum, in its lowest form found, whatever its form in a real solid, liquid or vapour. Molecules are chosen to fill series, and some have never been made.", "series": ["Loss of Cl from MCl3(NEtMe) as a radical, in the gas", "Loss of X from Zr(NEtMe)X3 as a radical, in the gas", "Loss of Cl from ZrCl3Z as a radical, in the gas"], "method": {"program": "Our DFT code, in Gaussian basis sets, with all electrons and scalar relativity (X2C).", "structures": "Shapes, conformers and spins were searched with the learned potential OrbMol-v2. The lowest few of each spin were then relaxed in PBE0-D3(BJ), which also gave the harmonic vibrations. That used x2c-TZVPPall on C and H, and the energies' basis on other atoms.", "energies": "Single points on those structures, each with a search for lower electronic states, in x2c-TZVPPall (quadruple zeta from K on) with added diffuse functions, and with no counterpoise correction. Open shells are unrestricted, and so is a singlet where that lowers it. Each species has the spin that is lowest in ωB97M-V, which is the main method. ωB97M(2) is a double hybrid. Its second-order term can fail badly for a partly filled d shell, above all in the first row.", "CCSD(T)": "On restricted Hartree–Fock orbitals, in x2c-TZVPPall, plus MP2's change on going to x2c-QZVPPall with added diffuse functions. Hf to Hg instead have cc-pwCVTZ-PP and cc-pwCVQZ-PP, with core potentials. The valence is correlated, with any shells just under it, and the rest is frozen. It isn't extrapolated to a complete basis.", "ωB97M-V in PySCF": "A repeat in a second code, PySCF, on the same structures, in def2-TZVPPD, which has core potentials beyond Kr and otherwise no relativity.", "thermal_terms": "An ideal gas at 1 bar, of rigid rotors with PBE0-D3(BJ)'s unscaled harmonic vibrations. The entropy of modes under about 100 cm⁻¹ is damped by Grimme's formula. Only one conformer counts, so entropies and free energies of floppy molecules are rough. All the methods share these terms, and the spin–orbit shift.", "charges_and_bond_orders": "Intrinsic charges and spin populations come from our DFT code's own form of intrinsic atomic orbitals, and bond orders are Wiberg–Mayer indices in similar orbitals.", "spin_orbit_coupling": "Its shift is that of self-consistent two-component PBE0, in a triple-zeta basis with spin–orbit core potentials on heavy atoms. A light degenerate radical has its first-order lowering instead, and a free F, Cl or Br atom has its hydride's shift plus that lowering (an atom's from our DFT code's built-in PBE atom)."}, "check_against_measurements": "This reaction counts as unchecked, as the check had too few cases like it. On 30 measured transition metals' bond enthalpies (nearly all to F, Cl or methyl, and none of them to Zr or Hf), ωB97M-V is off by a mean of 18 kJ/mol (4.8%), and passes the marks that were set beforehand.", "check_of_the_search": "Of 139 random reactions that were searched again, with 2.5 times the effort and other random starts, 0 of 263 species and 2 of 32 saddles came out over 4 kJ/mol lower. The largest fall in a barrier was 41 kJ/mol (13%). The reaction enthalpies moved by a mean of 0.1 kJ/mol (0.04%). That leaves out 1 whose repeat hadn't ended.", "products_less_reactants": {"enthalpy_at_298_K_kJ_per_mol": {"ωB97M-V": 488.8, "PBE0-D3(BJ)": 484.8, "r²SCAN-D4": 489.9, "ωB97M(2)": 488.1, "CCSD(T)": 483.2, "ωB97M-V in PySCF": 488.2}, "agreement": "The 6 values agree on its sign. They span 7 kJ/mol, or 1% of ωB97M-V's.", "its_parts_kJ_per_mol": {"ωB97M-V electronic energy": 495.0, "spin–orbit shift": -3.7, "PBE0-D3(BJ) zero-point energy": -4.0, "heating to 298 K": 1.6}, "PBE0-D3(BJ)_entropy_at_298_K_J_per_mol_K": 132, "ωB97M-V_Gibbs_energy_at_1_bar_kJ_per_mol": {"298 K": 450, "500 K": 422, "700 K": 394}, "D3(BJ)_dispersion's_part_of_PBE0's_value_kJ_per_mol": 9.7}, "the_broken_bond_in_PBE0-D3(BJ)": {"ligand": "Cl", "distances_Å": {"Zr–Cl": 2.357}, "bond_order": 0.94, "relaxed_force_constant_N_per_m": 216, "ligand's_intrinsic_charge_e": -0.39, "ligand's_Bader_charge_e": -0.65, "electronic_energy_to_part_the_unrelaxed_fragments_kJ_per_mol": 517, "their_relaxation_afterwards_kJ_per_mol": {"the rest": -27, "the ligand": 0}}, "ceilings_on_the_rate": {"method": "A rough ceiling, as no path was searched: the equilibrium constant, times the rate at which the two products would rejoin if every collision of hard spheres 5 Å across did so, and at most kT/h. A barrier to rejoining, a change of spin or the need to line up makes the real rate lower, perhaps by powers of ten. It's the forward rate alone, in the high-pressure limit, so a small molecule at a reactor's pressure can be far slower, and a surface far faster. The rates aren't checked against measurements, and an error of 10 kJ/mol changes one 8-fold at 300 °C. The methods share their entropies, whose error can be tenfold too, and isn't in the spread.", "200 °C": {"log10_of_the_rate_per_s": {"ωB97M-V": -37.1, "PBE0-D3(BJ)": -36.7, "r²SCAN-D4": -37.3, "ωB97M(2)": -37.1, "CCSD(T)": -36.5}, "spread_across_methods_in_powers_of_ten": 0.7, "in_ωB97M-V": {"set_by": "the products' parting", "ΔH_kJ_per_mol": 489, "log10_of_the_prefactor_of_exp(−ΔH/RT)_per_s": 16.8}}, "300 °C": {"log10_of_the_rate_per_s": {"ωB97M-V": -27.7, "PBE0-D3(BJ)": -27.4, "r²SCAN-D4": -27.8, "ωB97M(2)": -27.7, "CCSD(T)": -27.2}, "spread_across_methods_in_powers_of_ten": 0.6, "in_ωB97M-V": {"set_by": "the products' parting", "ΔH_kJ_per_mol": 488, "log10_of_the_prefactor_of_exp(−ΔH/RT)_per_s": 16.8}}, "400 °C": {"log10_of_the_rate_per_s": {"ωB97M-V": -21.1, "PBE0-D3(BJ)": -20.8, "r²SCAN-D4": -21.2, "ωB97M(2)": -21.1, "CCSD(T)": -20.7}, "spread_across_methods_in_powers_of_ten": 0.5, "in_ωB97M-V": {"set_by": "the products' parting", "ΔH_kJ_per_mol": 488, "log10_of_the_prefactor_of_exp(−ΔH/RT)_per_s": 16.8}}}, "species": [{"species": "ZrCl3(NEtMe)", "name": "trichloro(ethylmethylamido)zirconium", "formula": "C3H8Cl3NZr", "spin": "singlet", "starts_relaxed": {"by the learned potential": 24, "by DFT, until clearly higher": 3}, "in_PBE0-D3(BJ)": {"bonds_to_the_centre": [{"ligand": "Cl", "count": 2, "distances_Å": {"Zr–Cl": 2.356}, "bond_order": 0.94, "relaxed_force_constant_N_per_m": 218, "ligand's_intrinsic_charge_e": -0.39}, {"ligand": "Cl", "count": 1, "distances_Å": {"Zr–Cl": 2.342}, "bond_order": 1.01, "relaxed_force_constant_N_per_m": 228, "ligand's_intrinsic_charge_e": -0.36}, {"ligand": "NEtMe", "count": 1, "distances_Å": {"Zr–N": 1.969}, "bond_order": 1.14, "relaxed_force_constant_N_per_m": 363, "ligand's_intrinsic_charge_e": -0.15}], "angles_degrees": {"Cl–Zr–Cl": [110, 112, 113], "Cl–Zr–N": [107]}, "centre's_charge_e": {"intrinsic": 1.29, "Bader": 2.36}, "dipole_moment_D": 3.89, "highest_filled_level_eV": -7.41, "orbital_gap_eV": 5.48, "zero_point_energy_kJ_per_mol": 298.7, "entropy_at_298_K_J_per_mol_K": 475, "strongest_harmonic_infrared_bands_[cm⁻¹,km/mol]": [[399, 80], [411, 115], [426, 50], [1019, 57], [3012, 62]], "atoms_Å": "Zr 0.000 0.000 0.000; Cl 2.124 -0.114 1.012; Cl -0.608 2.249 -0.353; Cl -0.123 -1.292 -1.950; C -2.584 0.774 2.770; C -1.283 0.044 2.494; N -1.294 -0.757 1.277; C -2.162 -1.908 1.287; H -2.840 1.427 1.935; H -2.489 1.386 3.669; H -3.406 0.075 2.930; H -0.474 0.790 2.416; H -0.999 -0.593 3.342; H -1.925 -2.565 2.132; H -3.216 -1.621 1.365; H -2.038 -2.477 0.366"}}, {"species": "ZrCl2(NEtMe)", "name": "dichloro(ethylmethylamido)zirconium", "formula": "C3H8Cl2NZr", "spin": "doublet", "⟨S²⟩_in_ωB97M-V": 0.752, "starts_relaxed": {"by the learned potential": 32, "by DFT, until clearly higher": 2}, "in_PBE0-D3(BJ)": {"bonds_to_the_centre": [{"ligand": "Cl", "count": 2, "distances_Å": {"Zr–Cl": 2.353}, "bond_order": 0.98, "relaxed_force_constant_N_per_m": 211, "ligand's_intrinsic_charge_e": -0.4}, {"ligand": "NEtMe", "count": 1, "distances_Å": {"Zr–N": 1.997}, "bond_order": 1.13, "relaxed_force_constant_N_per_m": 325, "ligand's_intrinsic_charge_e": -0.21}], "angles_degrees": {"Cl–Zr–Cl": [122], "Cl–Zr–N": [118, 121]}, "centre's_charge_e": {"intrinsic": 1.02, "Bader": 1.87}, "centre's_intrinsic_spin_population": 1.07, "dipole_moment_D": 3.93, "highest_filled_level_eV": -5.27, "orbital_gap_eV": 3.5, "zero_point_energy_kJ_per_mol": 294.6, "entropy_at_298_K_J_per_mol_K": 441, "strongest_harmonic_infrared_bands_[cm⁻¹,km/mol]": [[403, 95], [1053, 47], [1272, 76], [2987, 54], [2997, 72]], "atoms_Å": "Zr 0.000 0.000 0.000; Cl 0.385 2.318 -0.138; Cl 1.636 -1.569 -0.669; C -2.962 1.414 0.987; C -2.985 -0.096 1.083; N -1.744 -0.708 0.668; C -1.784 -2.157 0.760; H -3.921 1.826 1.302; H -2.189 1.844 1.626; H -2.778 1.746 -0.038; H -3.206 -0.399 2.116; H -3.803 -0.494 0.466; H -1.968 -2.483 1.791; H -2.571 -2.575 0.121; H -0.835 -2.602 0.442"}}, {"species": "Cl", "name": "chlorine atom", "formula": "Cl", "smiles": "[Cl]", "spin": "doublet", "⟨S²⟩_in_ωB97M-V": 0.752}], "run_times": ["search over shapes, conformers and spins, with the learned potential OrbMol-v2, 2 runs (15 to 16 atoms): 43 to 88 s each on 4 vCPUs (AMD EPYC).", "PBE0-D3(BJ) relaxations and vibrations, in our DFT code, 2 runs (15 to 16 atoms): 504 to 618 s each on 8 vCPUs (AMD EPYC).", "single points in four functionals, with PBE0's charges and bond orders, in our DFT code, 2 runs (15 to 16 atoms): 134 to 278 s each on 8 vCPUs (AMD EPYC).", "PBE0-D3(BJ) relaxations and vibrations, in our DFT code (1 atoms): 5 s on 4 vCPUs (Intel Xeon).", "single points in four functionals, with PBE0's charges and bond orders, in our DFT code (1 atoms): 7 s on 4 vCPUs (Intel Xeon).", "PBE0 single points without and with spin–orbit coupling, in our DFT code (16 atoms): 13 s on 8 vCPUs (AMD EPYC).", "CCSD(T) in a triple-zeta basis, and MP2 in a quadruple-zeta one, in our DFT code (16 atoms): 487 s on 16 vCPUs (AMD EPYC).", "PBE0 single points without and with spin–orbit coupling, in our DFT code, 2 runs (2 to 15 atoms): 3 to 183 s each on 4 vCPUs (AMD EPYC).", "CCSD(T) in a triple-zeta basis, and MP2 in a quadruple-zeta one, in our DFT code, in which at least one calculation stopped for want of memory (15 atoms): 266 s on 16 vCPUs (AMD EPYC).", "CCSD(T) in a triple-zeta basis, and MP2 in a quadruple-zeta one, in our DFT code (15 atoms): 1,000 s on 32 vCPUs (AMD EPYC).", "CCSD(T) in a triple-zeta basis, and MP2 in a quadruple-zeta one, in our DFT code (1 atoms): 4 s on 4 vCPUs (AMD EPYC).", "PBE0-D3(BJ) single points of the two unrelaxed fragments, in our DFT code (15 atoms): 33 s on 4 vCPUs (AMD EPYC)."]}